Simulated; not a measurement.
{"formula": "Ba2NiIrO6", "space_group": "Fm-3m", "property": "dielectric response", "method": {"name": "r²SCAN+U (U = 2.4 eV on Ni) finite displacements for the vibrations and the Born charges, by forces and Berry phases, and HSE06 perturbation theory for the electronic permittivity, at 0 K, in its magnetic order and averaged over that order's domains", "program": "dft", "known_error": "In our tests of this method on magnetic insulators in which HSE06 gave a value, most of them with a U, the electronic permittivity was typically 5% from the measured one (12 crystals, whose mean errors reached 10%), and the static one typically 7% (15, many measured at room temperature, whose mean errors reached 21%), but no tested crystal had a moment on a 4d or 5d metal."}, "notes": ["Perturbation theory here doesn't take r²SCAN with spin, so the electronic permittivity is HSE06's, on the same structure.", "The indices and the reflectance, at normal incidence, hold well below the gap and above the vibrations, and the polarisability is by Clausius and Mossotti's relation.", "Tensors have x along a and y in the plane of a and b, and a Born tensor is that of the atom at its site's listed position, with a row for each direction of the field.", "The listed frequencies are harmonic, at Γ and transverse, with each degenerate set given once. Stability away from Γ wasn't calculated.", "The values leave out spin–orbit coupling.", "The remaining notes are on the crystal's structure and ground state.", "With spin–orbit coupling a gap in r²SCAN+U is usually too narrow, so it needn't be nearer the real one than the gap without.", "The magnetic orders were compared without spin–orbit coupling, which is strong on Ir, and can change which is lowest.", "r²SCAN+U can choose the wrong magnetic order, or give one to a crystal that really has none."], "caution": "Some of these results are doubtful; see the notes after them.", "structure": {"cell": {"a": 8.056}, "sites": [["Ba", "8c", 0.25, 0.25, 0.25], ["Ni", "4a", 0, 0, 0], ["Ir", "4b", 0.5, 0.5, 0.5], ["O", "24e", 0.2591, 0, 0]], "relaxed_in": "r²SCAN+U (U = 2.4 eV on Ni)", "starting_structure": "a calculated one from the Alexandria database"}, "values": {"static_permittivity": 18.6, "electronic_permittivity": 5.85, "ionic_permittivity": 12.7, "refractive_index": 2.42, "principal_refractive_indices": [2.419, 2.419, 2.419], "birefringence": 0.0, "reflectance_below_the_gap": 0.172, "electronic_polarisability_Å3_per_formula_unit": 19.3, "static_permittivity_tensor": [[18.6, 0, 0], [0, 18.6, 0], [0, 0, 18.6]], "electronic_permittivity_tensor": [[5.85, 0, 0], [0, 5.85, 0], [0, 0, 5.85]], "born_charges_e": [{"site": "Ba", "mean": 2.81}, {"site": "Ni", "mean": 3.22}, {"site": "Ir", "mean": 6.11}, {"site": "O", "mean": -2.49, "tensor": [[-4.09, 0, 0], [0, -1.69, 0], [0, 0, -1.69]]}], "infrared_active_frequencies_cm-1": [134, 206, 337, 573], "permittivity_that_each_adds": [3.3, 4.33, 3.13, 1.95], "other_optical_frequencies_cm-1": [124, 138, 286, 372, 548, 730], "highest_polar_longitudinal_frequency_cm-1": 690}, "ground_state": {"method": "r²SCAN+U", "program": "dft", "energy_above_hull_meV_per_atom": 0, "magnetic_order": "antiferromagnetic"}, "notes_on_the_results": {"notes": ["Of the 12.7 that the ions add to the mean permittivity, 4.33 comes from the vibration at 206 cm⁻¹ (kinetic energy 83% Ni), 3.30 from that at 134 cm⁻¹ (56% Ba and 28% Ir) and 3.13 from that at 337 cm⁻¹ (73% O and 26% Ir). The polar vibrations' mean frequency, weighted by what each adds and taken over inverse squares, is 199 cm⁻¹.", "The lowest optical vibration's kinetic energy is 100% Ba, and the highest one's 100% O.", "Where the gap without exact exchange is narrow or closed, as it is here, HSE06's electronic permittivity can be far off.", "The structure's symmetry forbids piezoelectricity.", "For comparison, the crystal was relaxed again and calculated wholly in PBEsol, with a U of 2.5 eV on Ir and 6.2 eV on Ni. Its volume there is 1.7% smaller. Its gap on the k-mesh is then 0.56 eV. That gives a mean electronic permittivity of 8.58 and a static one of 21.8, with the lowest vibration at 110 cm⁻¹. That relaxation, and any run in PBEsol with phonons or Berry phases, count in this record's times, but not in its values.", "The remaining notes are on the crystal's structure and ground state.", "In its magnetic order, a distortion shifts atoms by up to 0.01 Å, which is averaged out in the structure that is given.", "The ground state's band edges weren't searched for again with spin–orbit coupling, so its gap with that may be too wide.", "The crystal has moments on Ir, which has no U, and in our tests on such compounds the gap in r²SCAN+U was typically a third of HSE06's."]}, "run_times": {"this_property": ["r²SCAN+U finite-difference Γ-point phonons with their ground state (40 atoms, 80 k-points, spin-polarised): 19 min on 16 vCPUs (AMD EPYC).", "r²SCAN+U single point with Berry-phase polarisation, 23 runs (40 atoms, 140 k-points, spin-polarised): 39 s to 3.5 min each on 16 vCPUs, summing to 53 min.", "HSE06 single point (40 atoms, 16 k-points, spin-polarised): 93 s on 16 vCPUs (AMD EPYC).", "HSE06 DFPT permittivity and Born charges with their ground state (40 atoms, 16 k-points, spin-polarised): 81 min on 32 vCPUs (Intel Xeon).", "PBEsol+U single point (40 atoms, 16 k-points, spin-polarised): 35 s on 4 vCPUs (AMD EPYC).", "PBEsol+U single point, 2 runs (40 atoms, spin-polarised): 36 s (80 k-points) and 41 s (96 k-points) on 16 vCPUs (AMD EPYC).", "PBEsol+U relaxation (40 atoms, 36 k-points, spin-polarised, 5 steps): 23 s on 16 vCPUs (AMD EPYC).", "PBEsol+U single point with band energies, 2 runs (40 atoms, 80 k-points, spin-polarised): 36 s (bands at 13 k-points) and 84 s (bands at 78 k-points) on 16 vCPUs (AMD EPYC).", "PBEsol+U DFPT Γ-point phonons, permittivity and Born charges with their ground state (40 atoms, 80 k-points, further k-points of its own for the field's response, spin-polarised): 34 min on 16 vCPUs (Intel Xeon).", "Together these used 73 vCPU-hours."]}}